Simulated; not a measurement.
{"formula": "C15H8Co2MoO8", "space_group": "P-1", "property": "orbital make-up of the electronic states", "method": {"name": "r²SCAN+rVV10, with Löwdin's projections of the states", "program": "our DFT code", "known_error": "In our tests on 61 crystals, our DFT code and VASP agreed within 0.05 eV on a centre and 1 point on a share nine times in ten, but another choice of orbitals often changes a share by 10 to 60% of itself, and typically moves a centre by 0.1 eV, or by 0.3 for an early metal's d and 0.7 for a metal's p."}, "notes": ["Our DFT code projects the states on free atoms' orbitals, made orthogonal by Löwdin's method, and our own script averages over energy, so counts and shares are approximate.", "A shell's centre is the mean energy of the middle 80% of its filled states, over all its element's atoms, and its marks are the means around their 10% and 90% points. Its count includes its share of the bonds, so a formally empty shell has one too.", "What a shell has below the lowest energy that is counted, as in the 2s bands of N, O and F, is left out, so its count can be short.", "Energies are from the valence-band top, and states are counted down to −12 eV. A shell may have gaps between its marks, so its centre is a mean and needn't be a level. Weight in a distant band can pull a mark far out, and the centre too.", "The shares of the highest filled and the lowest empty state are means over any states that are degenerate with them. Those within 0.3 eV can differ, since a flatter band nearby can outweigh that state.", "The rest of the states lies in shells that aren't named, such as most elements' outer s, or in no orbital, as between the atoms. Most metals' empty p shells aren't projected on, so their neighbours' counts and shares take in part of that weight.", "The remaining notes are on the crystal's structure and ground state.", "In a crystal of molecules, the gap in r²SCAN+rVV10 was typically 35 to 45% narrower than by G₀W₀ in our tests."], "structure": {"cell": {"a": 7.744, "b": 8.133, "c": 13.747, "alpha": 101.73, "beta": 95.54, "gamma": 107.35}, "sites": [["Co", "2i", 0.0373, 0.0494, 0.2171], ["Co", "2i", 0.1787, 0.3221, 0.3514], ["Mo", "2i", 0.3766, 0.2658, 0.2094], ["H", "2i", 0.1328, 0.397, 0.0669], ["H", "2i", 0.2056, 0.9484, 0.4129], ["H", "2i", 0.3511, 0.9013, 0.3275], ["H", "2i", 0.315, 0.3872, 0.7604], ["H", "2i", 0.3347, 0.2069, 0.9807], ["H", "2i", 0.3214, 0.6547, 0.9144], ["H", "2i", 0.3497, 0.6463, 0.2252], ["H", "2i", 0.4369, 0.0855, 0.4321], ["C", "2i", 0.0431, 0.8408, 0.1573], ["C", "2i", 0.0372, 0.4229, 0.2944], ["C", "2i", 0.0683, 0.8852, 0.881], ["C", "2i", 0.105, 0.2761, 0.4633], ["C", "2i", 0.1356, 0.0103, 0.7109], ["C", "2i", 0.2601, 0.1207, 0.3128], ["C", "2i", 0.2745, 0.4147, 0.0928], ["C", "2i", 0.3163, 0.0089, 0.3746], ["C", "2i", 0.3677, 0.5113, 0.3993], ["C", "2i", 0.3808, 0.3147, 0.0475], ["C", "2i", 0.3898, 0.5479, 0.1761], ["C", "2i", 0.4267, 0.0445, 0.1538], ["C", "2i", 0.421, 0.6995, 0.683], ["C", "2i", 0.4327, 0.4691, 0.8166], ["C", "2i", 0.4365, 0.6123, 0.8969], ["O", "2i", 0.0509, 0.5106, 0.745], ["O", "2i", 0.0442, 0.7028, 0.1175], ["O", "2i", 0.0635, 0.2541, 0.5386], ["O", "2i", 0.1493, 0.854, 0.9457], ["O", "2i", 0.2529, 0.0509, 0.6665], ["O", "2i", 0.3042, 0.6802, 0.619], ["O", "2i", 0.4653, 0.9204, 0.1224], ["O", "2i", 0.4877, 0.6417, 0.4309]], "relaxed_in": "r²SCAN+rVV10", "starting_structure": "a measured one from the Crystallography Open Database"}, "values": {"filled_shells": {"Co 3d": {"electrons_per_atom": 7.7, "centre_eV": -2.21, "lower_mark_eV": -6.2, "upper_mark_eV": -0.5}, "Mo 4d": {"electrons_per_atom": 5.0, "centre_eV": -2.46, "lower_mark_eV": -7.2, "upper_mark_eV": -0.1}, "H 1s": {"electrons_per_atom": 0.7, "centre_eV": -6.32, "lower_mark_eV": -9.5, "upper_mark_eV": -3.8}, "C 2p": {"electrons_per_atom": 2.5, "centre_eV": -5.51, "lower_mark_eV": -8.6, "upper_mark_eV": -1.7}, "O 2p": {"electrons_per_atom": 4.4, "centre_eV": -6.51, "lower_mark_eV": -9.2, "upper_mark_eV": -3.6}}, "shares_within_0.3_eV_of_the_valence_band_top_percent": {"Co 3d": 39, "Mo 4d": 23, "C 2p": 17, "O 2p": 10, "H 1s": 1, "the rest": 11}, "shares_within_0.3_eV_of_the_conduction_band_bottom_percent": {"Co 3d": 38, "C 2p": 25, "Mo 4d": 14, "O 2p": 8, "the rest": 15}, "shares_of_the_highest_filled_state_percent": {"Co 3d": 31, "Mo 4d": 30, "C 2p": 18, "O 2p": 11, "H 1s": 1, "the rest": 9}, "shares_of_the_lowest_empty_state_percent": {"Co 3d": 36, "C 2p": 27, "Mo 4d": 14, "O 2p": 8, "the rest": 15}}, "ground_state": {"method": "r²SCAN+rVV10", "program": "our DFT code", "energy_above_hull_meV_per_atom": 350, "magnetic_order": "none"}, "notes_on_the_results": {"notes": ["The remaining notes are on the crystal's structure and ground state.", "Its volume ends 6% smaller than in the measured structure from which it began. The calculation leaves out thermal and zero-point expansion."]}, "run_times": {"this_property": ["Our DFT code, r²SCAN+rVV10 single point with density of states (68 atoms, 48 k-points, 320-point k-mesh for the density of states): 12 min on 16 vCPUs (Intel Xeon)."]}}